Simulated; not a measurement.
{"formula": "SrAl4", "space_group": "I4/mmm", "property": "pair of antisites", "of": {"defect": "Al and Sr on each other's sites", "charge": 0}, "method": {"name": "r²SCAN supercell, relaxed in a fixed cell", "program": "dft", "known_error": "It wasn't checked against measurement; in our tests larger cells changed it by up to 0.52 eV, and may change it by more where the two atoms aren't neighbours or leave their sites."}, "notes": ["Two nearby atoms of unlike elements, from among Al and Sr, were exchanged in a supercell of 50 atoms that repeats every 10.0 Å, and all atoms were relaxed in the fixed cell.", "An element's sites are numbered in the order in which the structure lists them."], "values": {"energy_to_exchange_two_nearby_atoms_eV": 3.82}, "structure": {"cell": {"a": 4.455, "c": 11.208}, "sites": [["Sr", "2a", 0, 0, 0], ["Al", "4d", 0, 0.5, 0.25], ["Al", "4e", 0, 0, 0.3833]], "relaxed_in": "r²SCAN", "starting_structure": "a calculated one from the Materials Project"}, "ground_state": {"method": "r²SCAN", "program": "dft", "energy_above_hull_meV_per_atom": 0, "magnetic_order": "none"}, "notes_on_the_results": {"notes": ["The cheapest pair that stays exchanged is Al1–Sr (5.71 Å), whose exchange takes 3.82 eV.", "The mean distance to the atoms that were nearest to each site goes from 2.68 to 3.29 Å with Sr on Al1's site (4 Al, which end at 3.16 to 3.52 Å) and from 3.50 to 3.50 Å with Al on Sr's site (16 Al, which end at 2.57 to 4.35 Å). Those atoms are each site's nearest before the swap, and needn't be so afterwards. The distances that shorten by 0.4 Å or more, to under 3.6 Å, are 1 Al–Sr from 4.46 to 3.33 Å, 1 Al–Al from 3.41 to 2.57 Å, 1 Al–Sr from 4.67 to 3.46 Å, 1 Al–Sr from 4.46 to 3.52 Å, 4 Al–Al from 3.41 to 2.78 Å, 1 Al–Al from 4.46 to 2.85 Å and 4 more, which may include new bonds. In all, 2 Al and 1 Sr move by 1.0 to 2.3 Å.", "A learned potential (PET-OMat) gave DFT its first guess. It also pushed the atoms around this pair to look for other minima, and the lowest that it reached in that way led DFT to a higher form. Also relaxed: Al1–Sr (5.71 Å) from a pushed guess, 0.11 eV higher. Al1–Sr (3.58 Å) and Al2–Sr (3.41 Å) don't count, since on relaxing one of the two atoms goes back to its own site. But the exchange of Al1–Sr (3.58 Å) then leaves another defect, with an atom of Al 1.9 Å from the nearest Al site. That takes only about 3.3 eV, on the relaxation's k-points and with no further check, so the crystal may disorder more easily than its swap suggests. A further pair was relaxed only with that potential, which puts Al2–Sr (4.30 Å) higher, though it can misrank them."]}, "run_times": {"this_property": ["The learned potential PET-OMat, relaxations of a supercell with an antisite pair, 2 runs (50 atoms, 2 defect positions): 45 to 86 s each on 16 vCPUs (AMD EPYC).", "r²SCAN relaxation in a fixed cell, 5 runs (50 atoms, 18 k-points): from 44 s (4 steps) to 1.8 min (16 steps) on 16 vCPUs (AMD EPYC), summing to 5.6 min.", "r²SCAN single point, 3 runs: from 14 s (5 atoms, 1,440 k-points) to 2.7 min (50 atoms, 144 k-points) on 16 vCPUs (AMD EPYC), summing to 5.6 min.", "r²SCAN single point (5 atoms, 180 k-points): 10 s on 4 vCPUs (AMD EPYC).", "Together these used 3.6 vCPU-hours.", "Its runs, timed or not, include those on the perfect crystal."]}}